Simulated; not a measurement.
{"formula": "PbF2", "space_group": "Fm-3m", "property": "refractive index and optical absorption", "method": {"name": "r²SCAN with spin–orbit coupling, by independent particles, with the shift that would give HSE06's gap without the coupling, and without excitons, local fields or phonons", "program": "dft", "known_error": "In our tests it missed 15 measured gaps of compounds of Tl, Pb or Bi by 0.4 eV on average, mostly too low, and eight refractive indices were 4% too high."}, "notes": ["Each transition is smeared by 0.1 eV, which limits how well an onset is placed.", "In our tests on five halides of Tl or Pb, HSE06's gap with the coupling was 0.4 to 1.0 eV narrower than the measured one.", "The remaining notes are on the crystal's structure and ground state.", "Without spin–orbit coupling, the gap in r²SCAN of a halide of Tl or Pb is typically about 10% too narrow.", "With spin–orbit coupling a gap in r²SCAN is usually too narrow, so it needn't be nearer the real one than the gap without."], "values": {"refractive_index_at_long_wavelengths": 1.83, "electronic_permittivity": 3.36, "refractive_index_at_589_nm": 1.87, "abbe_number": 30, "onset_of_direct_absorption_at_1_per_μm_eV": 5.45, "onset_above_band_gap_eV": 0.13, "onset_of_direct_absorption_at_10_per_μm_eV": 5.57, "direct_absorption_at_589_nm_per_μm": 0, "efficiency_of_an_ideal_solar_cell_0.5_μm_thick_by_direct_absorption_percent": 0.0}, "measured": ["The measured band gap is 5.84 eV, a direct gap, at 298 K, from the exciton line shape, taken here to be of the form with space group Fm-3m (Findley et al., Physical Review B, 1983).", "The measured refractive index is 1.761, for light of 632.8 nm, on a single crystal (quoted by Buchinskaya et al., Crystallography Reports, 2025).", "A measured gap includes the effects of vibrations and of spin–orbit coupling, which usually narrow it, and an optical one is lower again by the exciton's binding. Where the gap is indirect, a value that isn't said to be direct or indirect may be the lowest direct gap.", "An index that is measured with visible or near-infrared light lies above its long-wavelength limit, and the more so the nearer the light is to the gap.", "Measured: electronic permittivity 2.9 (fluorite, approximate value).", "Measured: refractive index 1.7415 (cubic, single crystal, at 1000 nm).", "Measured: refractive index 1.755 (fluorite, single crystal, at 700 nm).", "Measured: refractive index 1.7722 (at 550 nm, 293 K)."], "structure": {"cell": {"a": 5.921}, "sites": [["Pb", "4a", 0, 0, 0], ["F", "8c", 0.25, 0.25, 0.25]], "relaxed_in": "r²SCAN", "starting_structure": "a measured one from the Crystallography Open Database"}, "ground_state": {"method": "r²SCAN", "program": "dft", "energy_above_hull_meV_per_atom": 0, "magnetic_order": "none"}, "notes_on_the_results": {"notes": ["Every transition is moved up by 0.79 eV, which without the coupling would make the least direct gap 5.86 eV, as in HSE06. The coupling narrows r²SCAN's least direct gap by 0.41 eV, to 4.66 eV, which the shift makes 5.45 eV. It narrows r²SCAN's band gap by 0.41 eV, and the same change turns the 5.73 eV in HSE06 into 5.32 eV.", "Up to 12 eV, the mean ε₂, smoothed, has peaks of 9.1 at 6.1 eV, 7.6 at 8.0 eV, 3.8 at 9.1 eV and 4.0 at 11.6 eV.", "Without the coupling, by the same functional and shift, absorption would reach 1 per μm at 5.86 eV, which is 0.13 eV above its band gap of 5.73 eV; the index at 589 nm would be 1.84; the Abbe number would be 35.1; a film's efficiency would be 0.0%."]}, "run_times": {"this_property": ["r²SCAN single point, 2 runs (3 atoms): 4 s (9×9×9 k-mesh) and 5 s (6×6×6 k-mesh) on 4 vCPUs (AMD EPYC).", "HSE06 single point with band energies, 2 runs (3 atoms, 5×5×5 k-mesh): 5 s (bands at 3 k-points) and 6 s (bands at 1 k-point) on 16 vCPUs (AMD EPYC).", "r²SCAN+SOC single point with band energies (3 atoms, 6×6×6 k-mesh, with a search for the band edges over many further k-points): 6 s on 4 vCPUs (AMD EPYC).", "r²SCAN+SOC single point with independent-particle optics (3 atoms, 7×7×7 k-mesh, 42×42×42 k-mesh for the optics, 24 empty bands): 3.1 min on 16 vCPUs (AMD EPYC).", "r²SCAN single point with independent-particle optics (3 atoms, 7×7×7 k-mesh, 42×42×42 k-mesh for the optics, 12 empty bands): 17 s on 16 vCPUs (AMD EPYC).", "r²SCAN single point with independent-particle optics (3 atoms, 7×7×7 k-mesh, 12 empty bands): 7 s on 4 vCPUs (AMD EPYC).", "Together these used 59 vCPU-minutes."]}}